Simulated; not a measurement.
{"formula": "SrNiSb", "space_group": "P6_3/mmc", "property": "plasma frequency and Fermi velocity", "method": {"name": "r²SCAN+rVV10", "program": "The DFT code and BoltzTraP2 26.3.1", "known_error": "In our tests on 28 metals, its plasma frequencies missed the measured ones by 13% in the median and were mostly too high, most of all in the magnets Fe and FeSn, at 1.7 and 2.6 times the measured."}, "notes": ["BoltzTraP2 interpolated the bands from 728 irreducible k-points. The sums over the Fermi surface are at 300 K, without spin–orbit coupling. The plasma frequency is Drude's, unscreened. All electrons are taken to have one mean free path λ, which isn't calculated. Correlations that make electrons heavier are left out.", "These are the figures of the magnetic order that is given, and can change much with that order."], "caution": "The crystal's structure or ground state is in some doubt; see the notes after the results.", "structure": {"cell": {"a": 4.322, "c": 9.255}, "sites": [["Sr", "2a", 0, 0, 0], ["Ni", "2c", "1/3", "2/3", 0.25], ["Sb", "2d", "1/3", "2/3", 0.75]], "relaxed_in": "r²SCAN+rVV10", "starting_structure": "a calculated one from the Alexandria database"}, "values": {"plasma_frequency_eV": 4.02, "rms_fermi_velocity_1e5_m_per_s": 4.7, "resistivity_times_mean_free_path_1e-16_ohm_m2": 16.7, "lowest_plasma_frequency_eV": 1.31, "highest_plasma_frequency_eV": 4.83, "resistivity_times_mean_free_path_along_best_axis_1e-16_ohm_m2": 12.0, "resistivity_times_mean_free_path_along_worst_axis_1e-16_ohm_m2": 81.3, "spin_polarisation_of_current_percent": -12}, "ground_state": {"method": "r²SCAN+rVV10", "program": "dft", "energy_above_hull_meV_per_atom": 71, "magnetic_order": "ferromagnetic", "kind_of_order_is_decided_in_this_method": false}, "notes_on_the_results": {"notes": ["The plasma frequency is 4.83 eV in the ab plane and 1.31 along c, with a root mean square of 4.02.", "The resistivity times λ is 12.0 × 10⁻¹⁶ Ω m² in the ab plane and 81.3 along c, with a harmonic mean of 16.7.", "The mean plasma frequency is 2.67 eV for the majority spin and 3.00 eV for the minority spin, which add in squares. In these sums the two spins have 0.15 and 0.55 states per eV and atom, with root-mean-square velocities of 6.84 and 3.95 × 10⁵ m/s. With one relaxation time, the current's spin polarisation is 12%, in favour of the minority spin.", "The remaining notes are on the crystal's structure and ground state.", "The magnetic order is undecided, since a rougher run with opposed spins, which are slight within the atomic spheres, ended near or below parallel spins and wasn't followed up. DFT often gives a metal weak moments that the real one lacks, so this one's may not be real."]}, "run_times": {"this_property": ["r²SCAN+rVV10 single point with band energies, 7 runs (6 atoms, 864 k-points, spin-polarised): from 13 s (bands at 48 k-points) to 28 s (bands at 728 k-points) on 16 vCPUs (AMD EPYC), summing to 2.2 min.", "BoltzTraP2, band interpolation and Boltzmann transport, 4 runs (6 atoms): from 9 s (8 bands, 48 irreducible k-points) to 15 s (9 bands, 728 irreducible k-points) on 4 vCPUs (AMD EPYC), summing to 45 s.", "Together these used 38 vCPU-minutes."]}}